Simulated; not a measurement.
{"title": "GeCl₂(g) + H* → GeHCl₂*, at a surface Si atom on H-covered Si(001)-2×1", "sort": "insertion in a surface bond", "process": "epitaxy on Si from the vapour, or its doping, pretreatment or contamination", "equation": "GeCl₂(g) + H* → GeHCl₂*", "surface": "H-covered Si(001)-2×1: rows of dimers, eight to a cell. Each dangling bond bears H. The site is a surface Si atom. In the equation, * marks a group on the surface.", "molecules": ["dichlorogermylene"], "series": [{"series": "insertion in a surface bond, as the reaction changes (crystal: Si; face: (001)-2×1; cover of the other sites: H; at a surface Si atom)", "what_changes": "the reaction", "here": "GeCl₂(g) + H* → GeHCl₂*"}, {"series": "insertion in a surface bond, as the crystal changes (reaction: GeCl₂(g) + H* → GeHCl₂*; face: (001)-2×1; cover of the other sites: H)", "what_changes": "the crystal", "here": "Si, at a surface Si atom"}, {"series": "insertion in a surface bond, as the face changes (reaction: GeCl₂(g) + H* → GeHCl₂*; crystal: Si; cover of the other sites: H; at a surface Si atom)", "what_changes": "the face", "here": "(001)-2×1"}, {"series": "insertion in a surface bond, as the site's atoms change (reaction: GeCl₂(g) + H* → GeHCl₂*; crystal: Si; face: (001)-2×1; cover of the other sites: H)", "what_changes": "the site's atoms", "here": "at a surface Si atom"}], "method": {"slab": "The slab has 7 atomic layers, and was built at the bulk's r²SCAN+rVV10 lattice constants. Its lowest two layers are held, as is the underside's ending of H. The top's reconstruction and cover were chosen, and weren't tested against others. For this record DFT relaxed all but the 64 held atoms of the slab's 160 (Si₁₁₂H₄₈), in a periodic cell of 15.37 by 15.37 Å at 90° (2.36 nm²) that is 25 Å high. Any DFT that went into making the slab beforehand, as for its lattice constants, was done in our DFT code, another plane-wave PAW code.", "dft": "Plane-wave PAW DFT in VASP 6.6.1, with a cutoff of 500 eV, the single k-point (0.25, 0.25), Gaussian smearing of 0.02 eV and a dipole correction. Each gas is one molecule in a box, at the same cutoff. The PAW datasets are VASP's Cl_h, Ge_d, H_GW and Si, whose projectors are applied in real space on slabs. Structures were converged on r²SCAN+rVV10's own forces, to 0.03 eV/Å unless a doubt says otherwise, by our optimiser, in which a learned potential only chooses the next point. Each energy is then a single point from a fresh start, with its total moment held at a whole number. Where a closed shell on a slab had orbitals that polarise easily, or a narrow gap, a start with opposed moments was tried too, and a triplet if that won, if the gap was narrow or, in r²SCAN+rVV10, if one atom had filled and empty levels close together. A molecule with a small gap was tried at other total moments. Other methods began from r²SCAN+rVV10's moments, and on a slab kept an open shell's total. The lowest state is given, and that search can miss a lower one. The values in HSE06-D3(BJ), rev-vdW-DF2 and RPBE are such single points on r²SCAN+rVV10's structures, and not those methods' own minima or saddles. RPBE has no dispersion term, so can put a state that dispersion binds, as it does a large adsorbed molecule, far too high. Short launches in RPBE start each run, seed its spins, and print the charges of r²SCAN+rVV10's orbitals, which they then hold still. Their energies and forces, of which VASP can warn, aren't used.", "search": "Paths were searched with the potential PET-MAD (PET-MAD-S 1.6, learned from r²SCAN without spin), with D3(BJ) added. From 1 choice of reacting atoms it relaxed 112 poses with the bonds half made, tried to climb from 19 of them to saddles, and drove the bonds from 10 other starts, and found 22 paths, repeats included. 3 of the lowest paths were then tried in DFT. The record gives one that runs downhill from the gas if there is one, and otherwise the lowest, preferring those without side reactions. Each saddle has a negative curvature in DFT, and was followed down on both sides. A lower path, or another reaction altogether, may exist. Any barrier between the gas and the path's start wasn't searched for in DFT.", "clusters": "A value “on a cluster” is the slab's in HSE06-D3(BJ), plus the named method's less HSE06-D3(BJ)'s on H10Cl2GeSi4, which is cut from each structure around the reacting atoms, with H on its 8 cut bonds. A gas is its own cluster. Those runs are PySCF's, all-electron and scalar-relativistic (X2C), with density fitting and no counterpoise correction. The functionals are in x2c-TZVPPall with added diffuse functions, and the VV10 and rVV10 terms are evaluated on densities that were converged without them. CCSD(T) is on restricted Hartree–Fock orbitals in x2c-TZVPPall, with a frozen core, and without the empty natural orbitals that MP2 and HSE06 hardly fill. MP2 adds those orbitals and the step to x2c-QZVPPall with diffuse functions, without extrapolating. Whatever the cluster leaves out, such as most of a molecule's binding by dispersion, stays the hybrid's. As a test of the cut, the change from r²SCAN+rVV10 to HSE06-D3(BJ) in the barrier differs by 0.00 eV between cluster and slab, or 0% of that value. In six other cases, ωB97M-V's values on a cluster lay a mean 0.07 eV (6%) from its values on the whole slab in our DFT code, mostly binding more, and 0.19 eV (25%) for one adsorption.", "zero_point_terms": "They are harmonic, from the vibrations of 9 atoms at and around the reacting bonds, with all the others held. Each is for r²SCAN+rVV10's own states, and needn't suit a method whose value is between others. DFT's are from central differences of 0.03 Å, which soften the turning of an X–H, so that a free H₂'s or HF's reads up to about 200i cm⁻¹. "}, "known_errors": ["This sort of step hasn't been checked against measurements. Where 17 of our saddles' energies from the gas were set against experiments, mostly for small molecules on silicon and metals, r²SCAN+rVV10 was off by 0.38 eV on average (70% of their mean size), and too low in 16. On the same structures the error was 0.30 eV (55%) in rev-vdW-DF2, 0.28 eV (51%) in RPBE. These checks, and any counts of repeated searches, are from calculations in our DFT code, another code. On our DFT code's structures for 81 cases, VASP's barriers and energies differed from that code's by a mean 0.016 eV in r²SCAN+rVV10 (1.4% of their mean size), by 0.009 eV or less in HSE06-D3(BJ) and RPBE (under 1%), and by 0.031 eV in rev-vdW-DF2 (3%). In the 38 quickest of 64 cases that were repeated whole, r²SCAN+rVV10's values differed by a median 0.013 eV (1%). But three of those searches ended with another path or site, and had values up to fourfold, or 1.5 eV, apart.", "In 94 random steps of this kind, a second search with two to four times the tries found a path more than 0.1 eV lower, or one with no barrier, in 6, where barriers averaged 1.0 eV. Six slower ones hadn't ended, and neither search can find a mechanism that wasn't among its routes.", "In our DFT code, a finer k-mesh moved barriers and reaction energies by under 0.01 eV on average (under 1%), and by 0.17 eV at most.", "Energies are electronic ones, extrapolated to no smearing, with no zero-point, thermal or entropy terms and no spin–orbit coupling. They hold for this slab and coverage, and the slab's size wasn't varied for this case."], "reacting_bonds": {"site_and_mechanism": "the Ge atom enters the Si–H bond", "bonds_to_form": ["Ge161–Si11", "Ge161–H159"], "bonds_to_break": ["Si11–H159"]}, "outcome": "One saddle was found on the path.", "values": [{"quantity": "barrier", "definition": "The energy of the saddle less that of the path's start.", "eV": {"r²SCAN+rVV10": 1.14, "CCSD(T) on a cluster": 1.21, "HSE06-D3(BJ)": 1.17, "rev-vdW-DF2": 1.19, "RPBE": 1.05, "ωB97M-V on a cluster": 1.31}, "agreement": "The slab's 3 methods with dispersion span 0.05 eV, or 4% of r²SCAN+rVV10's value.", "zero_point_term_to_add_eV": {"r²SCAN+rVV10": -0.02}}, {"quantity": "saddle's energy from the gas", "definition": "The energy of the saddle less that of the reactants apart. It's negative where the saddle lies below the gas's level.", "eV": {"r²SCAN+rVV10": 0.54, "CCSD(T) on a cluster": 0.63, "HSE06-D3(BJ)": 0.43, "rev-vdW-DF2": 0.62, "RPBE": 1.37, "ωB97M-V on a cluster": 0.71}, "agreement": "The slab's 3 methods with dispersion agree on the sign, and span 0.19 eV, or 35% of r²SCAN+rVV10's value. RPBE, without dispersion, has the same sign as r²SCAN+rVV10.", "zero_point_term_to_add_eV": {"r²SCAN+rVV10": -0.02}}, {"quantity": "reverse barrier", "definition": "The energy of the saddle less that of the path's end.", "eV": {"r²SCAN+rVV10": 1.55, "CCSD(T) on a cluster": 1.67, "HSE06-D3(BJ)": 1.6, "rev-vdW-DF2": 1.38, "RPBE": 1.52, "ωB97M-V on a cluster": 1.66}, "agreement": "The slab's 3 methods with dispersion span 0.22 eV, or 14% of r²SCAN+rVV10's value.", "zero_point_term_to_add_eV": {"r²SCAN+rVV10": -0.06}}, {"quantity": "largest rise", "definition": "Each method's own largest rise from one state to a later one, between the reactants and the products, among the states that it calculated. In r²SCAN+rVV10 it's from the path's start to the saddle.", "eV": {"r²SCAN+rVV10": 1.14, "CCSD(T) on a cluster": 1.21, "HSE06-D3(BJ)": 1.17, "rev-vdW-DF2": 1.19, "RPBE": 1.37, "ωB97M-V on a cluster": 1.31}, "agreement": "The slab's 3 methods with dispersion span 0.05 eV, or 4% of r²SCAN+rVV10's value.", "zero_point_term_to_add_eV": {"r²SCAN+rVV10": -0.02}}, {"quantity": "adsorption energy", "definition": "The energy of the path's start less that of the reactants apart. It's negative where the gas binds, before it reacts. Only places near the reacting sites were searched.", "eV": {"r²SCAN+rVV10": -0.6, "CCSD(T) on a cluster": -0.59, "HSE06-D3(BJ)": -0.74, "rev-vdW-DF2": -0.57, "RPBE": 0.32, "ωB97M-V on a cluster": -0.6}, "agreement": "The slab's 3 methods with dispersion agree on the sign, and span 0.17 eV, or 28% of r²SCAN+rVV10's value. RPBE, without dispersion, has the opposite sign to r²SCAN+rVV10.", "zero_point_term_to_add_eV": {"r²SCAN+rVV10": 0.01}}, {"quantity": "reaction energy", "definition": "The energy of the path's end less that of the reactants apart. It's negative where the step releases energy. The product is the minimum in which this path ends, and may not be the lowest.", "eV": {"r²SCAN+rVV10": -1.02, "CCSD(T) on a cluster": -1.05, "HSE06-D3(BJ)": -1.17, "rev-vdW-DF2": -0.76, "RPBE": -0.15, "ωB97M-V on a cluster": -0.95}, "agreement": "The slab's 3 methods with dispersion agree on the sign, and span 0.41 eV, or 40% of r²SCAN+rVV10's value. RPBE, without dispersion, has the same sign as r²SCAN+rVV10.", "zero_point_term_to_add_eV": {"r²SCAN+rVV10": 0.04}}], "rate_constants": {"about": "log₁₀ of rates in s⁻¹ over one saddle at one site, by harmonic transition-state theory. Each takes its method's energies, and r²SCAN+rVV10's quantum vibrations of the atoms that the zero-point terms cover, with those under 50 cm⁻¹ raised to that. The spread is that of the methods with dispersion. It isn't the whole error, since tunnelling, other paths, anharmonic motion and the other atoms' entropy are left out. None is given where a barrier is too low for the theory, or from a molecule that the method binds by under 3kT. They haven't been checked against measurements, and aren't rates of growth or etching.", "tables": [{"of": "From the gas over the saddle. It's for a free site and an ideal gas at 1 Torr, and holds while adsorbed molecules mostly desorb again. None is given where they would mostly fill the site.", "rates": [{"celsius": 400, "log10_per_second": {"r²SCAN+rVV10": -3.2, "CCSD(T) on a cluster": -3.9, "HSE06-D3(BJ)": -2.4, "rev-vdW-DF2": -3.8, "RPBE": -9.5, "ωB97M-V on a cluster": -4.5}, "spread_in_decades": 2.1}, {"celsius": 600, "log10_per_second": {"r²SCAN+rVV10": -2.1, "CCSD(T) on a cluster": -2.6, "HSE06-D3(BJ)": -1.5, "rev-vdW-DF2": -2.6, "RPBE": -6.9, "ωB97M-V on a cluster": -3.1}, "spread_in_decades": 1.6}, {"celsius": 800, "log10_per_second": {"r²SCAN+rVV10": -1.4, "CCSD(T) on a cluster": -1.8, "HSE06-D3(BJ)": -0.9, "rev-vdW-DF2": -1.8, "RPBE": -5.3, "ωB97M-V on a cluster": -2.2}, "spread_in_decades": 1.3}, {"celsius": 1000, "log10_per_second": {"r²SCAN+rVV10": -0.9, "CCSD(T) on a cluster": -1.2, "HSE06-D3(BJ)": -0.4, "rev-vdW-DF2": -1.2, "RPBE": -4.2, "ωB97M-V on a cluster": -1.6}, "spread_in_decades": 1.2}]}, {"of": "From the path's start over the saddle. The molecule can desorb instead, so this doesn't rank gases by how readily they react.", "rates": [{"celsius": 400, "log10_per_second": {"r²SCAN+rVV10": 4.1, "CCSD(T) on a cluster": 3.5, "HSE06-D3(BJ)": 3.8, "rev-vdW-DF2": 3.7, "RPBE": null, "ωB97M-V on a cluster": 2.8}, "spread_in_decades": 1.3}, {"celsius": 600, "log10_per_second": {"r²SCAN+rVV10": 6.0, "CCSD(T) on a cluster": 5.6, "HSE06-D3(BJ)": 5.8, "rev-vdW-DF2": 5.7, "RPBE": null, "ωB97M-V on a cluster": 5.0}, "spread_in_decades": 1.0}, {"celsius": 800, "log10_per_second": {"r²SCAN+rVV10": 7.2, "CCSD(T) on a cluster": 6.9, "HSE06-D3(BJ)": 7.1, "rev-vdW-DF2": 7.0, "RPBE": null, "ωB97M-V on a cluster": 6.4}, "spread_in_decades": 0.8}, {"celsius": 1000, "log10_per_second": {"r²SCAN+rVV10": 8.0, "CCSD(T) on a cluster": 7.7, "HSE06-D3(BJ)": 7.9, "rev-vdW-DF2": 7.8, "RPBE": null, "ωB97M-V on a cluster": 7.4}, "spread_in_decades": 0.6}]}, {"of": "Backwards from the path's end over the saddle.", "rates": [{"celsius": 400, "log10_per_second": {"r²SCAN+rVV10": 1.6, "CCSD(T) on a cluster": 0.7, "HSE06-D3(BJ)": 1.2, "rev-vdW-DF2": 2.9, "RPBE": 1.8, "ωB97M-V on a cluster": 0.8}, "spread_in_decades": 2.2}, {"celsius": 600, "log10_per_second": {"r²SCAN+rVV10": 4.2, "CCSD(T) on a cluster": 3.5, "HSE06-D3(BJ)": 3.9, "rev-vdW-DF2": 5.2, "RPBE": 4.4, "ωB97M-V on a cluster": 3.6}, "spread_in_decades": 1.7}, {"celsius": 800, "log10_per_second": {"r²SCAN+rVV10": 5.8, "CCSD(T) on a cluster": 5.2, "HSE06-D3(BJ)": 5.6, "rev-vdW-DF2": 6.6, "RPBE": 6.0, "ωB97M-V on a cluster": 5.3}, "spread_in_decades": 1.4}, {"celsius": 1000, "log10_per_second": {"r²SCAN+rVV10": 7.0, "CCSD(T) on a cluster": 6.5, "HSE06-D3(BJ)": 6.8, "rev-vdW-DF2": 7.6, "RPBE": 7.1, "ωB97M-V on a cluster": 6.5}, "spread_in_decades": 1.1}]}]}, "notes": ["HSE06-D3(BJ)'s exact exchange is on VASP's coarser grid (PRECFOCK = Fast). "], "states": {"about": "All of these are r²SCAN+rVV10's, unless a key names another method. An atom's number is its place in the cell, and a bonded neighbour is any atom within about 1.3 times the sum of the covalent radii, which at a saddle can be a mere contact. Energies count from the surface before the step, with any arriving gas far away. An imaginary wavenumber is from DFT's curvature along a direction that the optimiser's model gave, so its size is roughly a lower limit. Stiff vibrations are the harmonic ones above 1300 cm⁻¹, of the atoms around the reacting bonds alone. A slab's gap and edges are those of the whole thin slab at its k-points, surface states and underside included, so they aren't the material's own. Those points omit Γ, so they can overstate even the slab's gap, and serve only to compare states. Where a molecule has no bound empty level, its LUMO is a state of its box. The dipole is the whole cell's, and is positive where its positive end is on top. Bader's charges are left out where their basins were doubtful, and on a slab with covalent bonds between like atoms, where their signs can mislead. Hirshfeld's are on another scale, and are usually several times smaller. ", "in_order": [{"state": "the surface before the step", "is": "a minimum", "lengths_Å": {"Si11–H159": 1.49}, "stiff_vibrations_per_cm": [2153, 2159], "bonded_neighbours_Å": {"Si11": "H159 1.49, Si23 2.35, Si27 2.36, Si12 2.41", "H159": "Si11 1.49"}, "hirshfeld_charges_e": {"Si11": 0.07, "H159": -0.07}, "gap_eV": {"r²SCAN+rVV10": 1.98, "HSE06-D3(BJ)": 2.41}, "band_edges_from_the_vacuum_eV": {"r²SCAN+rVV10": {"highest_filled": -5.38, "lowest_empty": -3.4}, "HSE06-D3(BJ)": {"highest_filled": -5.62, "lowest_empty": -3.21}}, "dipole_e_Å": 0.21}, {"state": "the arriving gas", "is": "a molecule of GeCl₂", "bonded_neighbours_Å": {"Ge161": "Cl162 2.18, Cl163 2.18"}, "hirshfeld_charges_e": {"Ge161": 0.36}, "homo_lumo_gap_eV": {"r²SCAN+rVV10": 3.6, "HSE06-D3(BJ)": 4.35}}, {"state": "the path's start", "is": "a minimum", "energy_eV": -0.6, "lengths_Å": {"Ge161–Si11": 3.38, "Ge161–H159": 1.91, "Si11–H159": 1.55}, "stiff_vibrations_per_cm": [1803, 2155], "bonded_neighbours_Å": {"Si11": "H159 1.55, Si27 2.35, Si23 2.35, Si12 2.39", "H159": "Si11 1.55, Ge161 1.91", "Ge161": "H159 1.91, Cl163 2.23, Cl162 2.23"}, "hirshfeld_charges_e": {"Si11": 0.08, "H159": -0.09, "Ge161": 0.31}, "gap_eV": {"r²SCAN+rVV10": 1.88, "HSE06-D3(BJ)": 2.34}, "dipole_e_Å": 0.2}, {"state": "the saddle", "is": "a saddle", "energy_eV": 0.54, "lengths_Å": {"Ge161–Si11": 2.45, "Ge161–H159": 1.71, "Si11–H159": 1.87}, "angles_deg": {"H159–Si11–Ge161": 44, "Si11–H159–Ge161": 86}, "imaginary_wavenumber_per_cm": 249, "stiff_vibrations_per_cm": [1475, 2162], "bonded_neighbours_Å": {"Si11": "H159 1.87, Si23 2.34, Si27 2.34, Si12 2.46, Ge161 2.45", "H159": "Ge161 1.71, Si11 1.87", "Ge161": "H159 1.71, Cl162 2.19, Cl163 2.19, Si11 2.45"}, "hirshfeld_charges_e": {"Si11": 0.07, "H159": -0.08, "Ge161": 0.21}, "gap_eV": {"r²SCAN+rVV10": 1.55, "HSE06-D3(BJ)": 2.02}, "dipole_e_Å": -0.14}, {"state": "the path's end", "is": "a minimum", "energy_eV": -1.02, "lengths_Å": {"Ge161–Si11": 2.38, "Ge161–H159": 1.53, "Si11–H159": 3.49}, "stiff_vibrations_per_cm": [2111, 2175], "bonded_neighbours_Å": {"Si11": "Si23 2.36, Si27 2.36, Si12 2.40, Ge161 2.38", "H159": "Ge161 1.53", "Ge161": "H159 1.53, Cl162 2.17, Cl163 2.17, Si11 2.38"}, "hirshfeld_charges_e": {"Si11": 0.01, "H159": -0.05, "Ge161": 0.28}, "gap_eV": {"r²SCAN+rVV10": 1.97, "HSE06-D3(BJ)": 2.41}, "dipole_e_Å": -0.14}]}, "structures": {"about": "Positions in Å of the reacting groups and the atoms that hold them, with the vacuum along +z. The slab is periodic in its plane, so two bonded atoms may be printed a cell apart. The minima and saddles are r²SCAN+rVV10's.", "the path's start": "Si11 8.50 7.69 14.88; Si12 10.89 7.69 14.94; Si23 7.79 5.74 13.78; Si27 7.79 9.64 13.78; H159 8.11 7.69 16.39; Ge161 6.89 7.69 17.86; Cl162 5.78 9.40 16.97; Cl163 5.78 5.98 16.96", "the saddle": "Si11 8.32 7.69 14.85; Si12 10.78 7.69 14.99; Si23 7.78 5.71 13.72; Si27 7.78 9.66 13.72; H159 6.56 7.68 15.48; Ge161 7.24 7.69 17.05; Cl162 6.06 9.42 17.66; Cl163 6.07 5.95 17.67", "the path's end": "Si11 8.44 7.68 14.93; Si12 10.85 7.69 14.96; Si23 7.79 5.74 13.77; Si27 7.79 9.63 13.77; H159 6.53 7.57 17.84; Ge161 7.94 7.64 17.25; Cl162 8.87 9.38 18.15; Cl163 9.00 5.95 18.10"}, "run_times": ["relaxations with the learned potential PET-MAD and D3(BJ) (160 atoms): 34 s on 8 vCPUs (AMD EPYC).", "search for the step's paths with the learned potential PET-MAD and D3(BJ) (163 atoms): 4,926 s on 16 vCPUs (AMD EPYC).", "single points of a molecule or a capped cluster in HSE06-D3(BJ), ωB97M-V, r²SCAN+rVV10, in a triple-zeta basis, in PySCF, 5 runs (3 to 17 atoms): 28 to 189 s each on 8 vCPUs (AMD EPYC).", "CCSD(T) of a molecule or a capped cluster in a triple-zeta basis, with MP2 in a quadruple-zeta one, in PySCF, 2 runs (3 to 14 atoms): 25 to 76 s each on 8 vCPUs (AMD EPYC).", "CCSD(T) of a molecule or a capped cluster in a triple-zeta basis, with MP2 in a quadruple-zeta one, in PySCF, 3 runs (17 atoms): 412 to 596 s each on 16 vCPUs (AMD EPYC, Intel Xeon)."]}